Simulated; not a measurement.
{"formula": "CdZn3Te4", "space_group": "P-43m", "property": "band gap", "method": {"name": "HSE06, without phonons or spin–orbit coupling, but for the values that name the coupling", "program": "dft", "known_error": "In our tests on 150 semiconductors to which it gave 1 to 4 eV, HSE06 missed the measured gap by 0.3 eV on average, and was up to about 1 eV too narrow in ionic ones."}, "notes": ["The change that spin–orbit coupling makes to the gap is from HSE06 made self-consistent with it.", "In our tests on 16 gaps under 4 eV, HSE06 with the coupling was 0.2 eV narrower than measured on average, and it can be 1 eV narrower in an ionic crystal."], "values": {"band_gap_eV": 2.04, "gap_type": "direct", "valence_top_at": "Γ", "conduction_bottom_at": "Γ", "least_direct_gap_eV": 2.04, "band_gap_with_spin_orbit_eV": 1.74, "least_direct_gap_with_spin_orbit_eV": 1.74}, "structure": {"cell": {"a": 6.192}, "sites": [["Cd", "1a", 0, 0, 0], ["Zn", "3c", 0, 0.5, 0.5], ["Te", "4e", 0.2598, 0.2598, 0.2598]], "relaxed_in": "r²SCAN+rVV10", "starting_structure": "an ordered model of a disordered alloy, made by putting other elements into a structure from the Materials Project or the Crystallography Open Database and relaxing it with the learned potential PET-OMat"}, "ground_state": {"method": "r²SCAN+rVV10", "program": "dft", "energy_above_hull_meV_per_atom": 11, "band_gap_eV": 1.57, "band_gap_with_spin_orbit_eV": 1.3, "magnetic_order": "none"}, "run_times": {"this_property": ["HSE06 single point with band energies (8 atoms, 54 k-points, bands at 1 k-point): 24 s on 16 vCPUs (AMD EPYC).", "HSE06 single point (8 atoms, 3×3×3 k-mesh): 8 s on 16 vCPUs (AMD EPYC).", "HSE06+SOC single point (8 atoms, 3×3×3 k-mesh): 35 s on 16 vCPUs (AMD EPYC).", "Together these used 18 vCPU-minutes."]}}